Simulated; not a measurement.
{"formula": "SmCoGe", "space_group": "Pnma", "property": "electric field gradients and quadrupole couplings", "method": {"name": "r²SCAN", "program": "our DFT code", "known_error": "In our tests on 74 crystals, none a known magnet or with a U, 83 quadrupole couplings lay typically 10% from the measured ones, but small ones can be far off, and in four salts with nearly degenerate d orbitals Fe's Mössbauer splittings were mostly 1.6 to 3 times too large."}, "notes": ["The gradients are for atoms at rest. Vzz is the tensor's principal value of largest size. A coupling is the size of eQVzz/h, for the isotope's tabulated quadrupole moment Q (Stone, IAEA, INDC(NDS)-0833, 2021).", "The gradients are those of the magnetic state, whose order, uneven filling of the orbitals or slight distortion can give a site a gradient or an asymmetry that the structure's symmetry forbids. Where it makes a site's atoms differ, the largest is given. An NQR line leaves out the hyperfine field of that order, which would split it.", "In our tests on five metals of lanthanides with 4f in the core, each relaxed in both codes, our DFT code's and VASP's gradients at atoms other than the lanthanide and Pt differed by up to a quarter, and small ones and their asymmetries by more.", "Any hyperfine field from the 4f moments of Sm is left out.", "The remaining notes are on the crystal's structure and ground state.", "A real form can lie above another if it is made at high pressure or temperature. DFT can also misrank two forms, as r²SCAN puts rutile above anatase, and hcp Co above bcc.", "Sm is calculated as trivalent, with its 4f electrons held in the core, so their moment and levels are left out. Its PAW file is pslibrary's, regenerated with an added f projector that was set by agreement with VASP.", "r²SCAN puts the magnetic metals Cr, Fe and Co too low in energy beside many of their compounds, so one that has been made can seem unstable, most of all where that element is among its competing phases.", "A non-collinear magnetic order, of which none was calculated, may be lower.", "r²SCAN can give a metal moments that are too large, or that the real one lacks, and can choose the wrong order."], "caution": "Some of these results are doubtful; see the notes after them.", "values": {"sites": {"Sm": {"Vzz_1e21_V_per_m2": null}, "Co": {"Vzz_1e21_V_per_m2": 4.37, "asymmetry": 0.45, "Vzz_axis": "at 26° to its shortest bond (to Ge)", "isotope": "59Co", "quadrupole_coupling_size_MHz": 44.4, "highest_NQR_line_MHz": 9.31}, "Ge": {"Vzz_1e21_V_per_m2": 2.82, "asymmetry": 0.53, "isotope": "73Ge", "quadrupole_coupling_size_MHz": 13.4, "highest_NQR_line_MHz": 2.18}}}, "structure": {"cell": {"a": 7.238, "b": 4.389, "c": 6.997}, "sites": [["Sm", "4c", 0.026, 0.25, 0.1948], ["Co", "4c", 0.3491, 0.25, 0.929], ["Ge", "4c", 0.1955, 0.25, 0.6053]], "relaxed_in": "r²SCAN", "starting_structure": "a calculated one from the Materials Project"}, "ground_state": {"method": "r²SCAN", "program": "our DFT code", "energy_above_hull_meV_per_atom": 59, "magnetic_order_without_4f_moments": "antiferromagnetic"}, "notes_on_the_results": {"notes": ["In 10²¹ V/m², Vzz comes out as +10.4 (asymmetry 0.77) at Sm. That isn't given as a value, since the 4f electrons are frozen as a round shell, which leaves out their own gradient.", "By Löwdin's projections, Co's d orbitals hold 7.81 electrons, and dxy + dx²−y² − (dxz + dyz)/2 − dz² is +0.12, with z along the axis of Vzz. These counts move charge from anions to cations, so they compare only between sites with like neighbours, and to about 0.03 electron. A positive imbalance makes Vzz more positive, but uneven p orbitals, which aren't counted, often outweigh it.", "At Ge, a coarser mesh of k-points may change the gradient by up to a quarter, or by 0.04 × 10²¹ V/m² where it is small.", "The remaining notes are on the crystal's structure and ground state.", "Another structure of this formula, one built by analogy with a form of CeCoGe, in space group P4/nmm, lies 47 meV per atom below the crystal."]}, "run_times": {"this_property": ["Our DFT code, r²SCAN single point with electric field gradients, 2 runs (12 atoms, spin-polarised): 56 s (400 k-points) and 2.3 min (882 k-points) on 16 vCPUs (AMD EPYC).", "Our DFT code, r²SCAN single point (12 atoms, 384 k-points, spin-polarised): 2.5 min on 16 vCPUs (Intel Xeon).", "Together these used 92 vCPU-minutes."]}}